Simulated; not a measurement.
{"formula": "BaCr2PaO8", "space_group": "P-1", "property": "Bader charges", "method": {"name": "r²SCAN+U (U = 1 eV on Cr), with Bader's analysis of the density", "program": "our DFT code", "known_error": "In our tests on over 100 crystals, our DFT code's and VASP's mean charges of an element differed by 0.01 e in the median, and by about 0.3 e at most, in perchlorates, where our DFT code's match a calculation with all the electrons."}, "notes": ["Sites are numbered by element in the order of the structure's list, and are given only where an element's atoms differ by 0.05 e or more.", "A Bader charge is not an oxidation state: in a salt it's usually smaller, and in an alloy it also counts how the atoms share the space.", "Our own script averages the atoms' charges, and gives any maximum of the density on a bond between two like atoms of a non-metal or metalloid to those atoms.", "The values leave out spin–orbit coupling.", "The remaining notes are on the crystal's structure and ground state.", "Few compounds of Pa have been made, so a missing competing phase is likelier than usual.", "r²SCAN+U can choose the wrong magnetic order, or give one to a crystal that really has none.", "With a U, an order of the d orbitals can distort a crystal far more than it really does."], "values": {"mean_charges_e": {"Ba": 1.68, "Cr": 2.06, "Pa": 3.03, "O": -1.1}, "charges_of_unlike_sites_e": {"Cr1": 2.12, "Cr2": 2.0, "O1": -1.1, "O2": -1.13, "O3": -0.9, "O4": -1.17, "O5": -1.05, "O6": -1.19, "O7": -1.13, "O8": -1.17}, "mean_basin_volumes_Å3": {"Ba": 25.4, "Cr": 8.3, "Pa": 16.4, "O": 18.1}}, "structure": {"cell": {"a": 5.692, "b": 9.333, "c": 9.466, "alpha": 63.25, "beta": 73.26, "gamma": 73.42}, "sites": [["Ba", "2i", 0.1854, 0.7182, 0.7782], ["Cr", "2i", 0.1431, 0.199, 0.5287], ["Cr", "2i", 0.394, 0.2919, 0.9637], ["Pa", "1a", 0, 0, 0], ["Pa", "1h", 0.5, 0.5, 0.5], ["O", "2i", 0.11, 0.0737, 0.7277], ["O", "2i", 0.1314, 0.6583, 0.5105], ["O", "2i", 0.1987, 0.1122, 0.4055], ["O", "2i", 0.2118, 0.1404, 0.0187], ["O", "2i", 0.2454, 0.4157, 0.0568], ["O", "2i", 0.2973, 0.8014, 0.9972], ["O", "2i", 0.379, 0.3082, 0.4775], ["O", "2i", 0.409, 0.4104, 0.7517]], "relaxed_in": "r²SCAN+U (U = 1 eV on Cr)", "starting_structure": "a calculated one from the Alexandria database"}, "ground_state": {"method": "r²SCAN+U", "program": "our DFT code", "energy_above_hull_meV_per_atom": 196, "magnetic_order": "ferromagnetic"}, "notes_on_the_results": {"notes": ["The basins leave out 4% of the cell, where the density is under 0.001 electrons per bohr³.", "The remaining notes are on the crystal's structure and ground state.", "The crystal's relaxation began in space group P-3m1 with 12 atoms in the primitive cell, and didn't keep that symmetry.", "In our tests on oxides of tetravalent or pentavalent Cr, so narrow a gap in r²SCAN with a U was typically a quarter of HSE06's. So it may be several times too narrow, though the only one that we could set against measurement was too wide."]}, "run_times": {"this_property": ["Our DFT code, r²SCAN+U single point with Bader charges (24 atoms, 240 k-points, spin-polarised): 5.5 min on 16 vCPUs (Intel Xeon)."]}}